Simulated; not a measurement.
{"formula": "CdAl2Te3Se", "space_group": "P1", "property": "effective masses", "method": {"name": "r²SCAN+rVV10 without spin–orbit coupling or phonons, as the bare bands' conductivity masses, averaged over each edge's carriers at 300 K", "program": "The DFT code and BoltzTraP2 26.3.1", "known_error": "In our tests against HSE06 with spin–orbit coupling, r²SCAN's mean masses were 8% off for the electrons of 12 semiconductors and 13% off for the holes of nine, which were mostly too light."}, "notes": ["A carrier's mass is the harmonic mean over directions.", "The distance to the next band is the least at one k-point, among the states within 0.1 eV of the edge.", "Spin–orbit coupling on its heavy atoms can change the masses markedly.", "The remaining notes are on the crystal's structure and ground state.", "The gap in r²SCAN+rVV10 is typically 20 to 30% too narrow, by our tests.", "With spin–orbit coupling a gap in r²SCAN+rVV10 is usually too narrow, so it needn't be nearer the real one than the gap without."], "values": {"electron_mass_mₑ": 0.24, "electron_masses_by_direction_mₑ": {"at 5° from [110]": 0.18, "at 6° from [1−10]": 0.23, "at 3° from the normal to the ab plane": 0.46}, "electron_density_of_states_mass_mₑ": 0.3, "effective_density_of_conduction_states_at_300_K_per_cm3": 4.1e+18, "conduction_bottom_at": "Γ", "distance_to_the_next_conduction_band_eV": 0.51, "hole_mass_mₑ": 0.88, "hole_masses_by_direction_mₑ": {"at 21° from the normal to the ac plane": 0.48, "at 16° from [10−1]": 0.93, "at 8° from [1−11]": 3.9}, "hole_density_of_states_mass_mₑ": 3.0, "effective_density_of_valence_states_at_300_K_per_cm3": 1.3e+20, "valence_top_at": "Γ", "distance_to_the_next_valence_band_eV": 0.01}, "structure": {"cell": {"a": 6.077, "b": 6.121, "c": 7.141, "alpha": 115.03, "beta": 113.87, "gamma": 91.07}, "sites": [["Cd", "1a", 0, 0, 0], ["Al", "1a", 0.5167, 0.5174, 0.9951], ["Al", "1a", 0.7508, 0.2777, 0.5139], ["Te", "1a", 0.139, 0.1337, 0.7232], ["Te", "1a", 0.3988, 0.8732, 0.2798], ["Te", "1a", 0.8944, 0.4279, 0.2789], ["Se", "1a", 0.6102, 0.6111, 0.736]], "relaxed_in": "r²SCAN+rVV10", "starting_structure": "a calculated one from the Open Quantum Materials Database"}, "ground_state": {"method": "r²SCAN+rVV10", "program": "dft", "energy_above_hull_meV_per_atom": 11, "magnetic_order": "none"}, "run_times": {"this_property": ["r²SCAN+rVV10 single point with band energies, 5 runs (7 atoms, 48 k-points): from 9 s (bands at 320 k-points) to 22 s (bands at 300 k-points) on 16 vCPUs, summing to 74 s.", "BoltzTraP2, band interpolation and Boltzmann transport (7 atoms, 4 bands, 678 irreducible k-points): 13 s on 4 vCPUs (AMD EPYC).", "Together these used 21 vCPU-minutes."]}}